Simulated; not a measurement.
{"formula": "BiSb3Se6", "space_group": "P2_1/m", "property": "Bader charges", "method": {"name": "r²SCAN+rVV10, with Bader's analysis of the density", "program": "our DFT code", "known_error": "In our tests on over 100 crystals, our DFT code's and VASP's mean charges of an element differed by 0.01 e in the median, and by about 0.3 e at most, in perchlorates, where our DFT code's match a calculation with all the electrons."}, "notes": ["Sites are numbered by element in the order of the structure's list, and are given only where an element's atoms differ by 0.05 e or more.", "A Bader charge is not an oxidation state: in a salt it's usually smaller, and in an alloy it also counts how the atoms share the space.", "Our own script averages the atoms' charges, and gives any maximum of the density on a bond between two like atoms of a non-metal or metalloid to those atoms.", "The values leave out spin–orbit coupling.", "The remaining notes are on the crystal's structure and ground state.", "The ground state's band edges weren't searched for again with spin–orbit coupling, so its gap with that may be too wide. The ground state's two gaps alone don't show whether spin–orbit coupling has inverted the bands.", "Without spin–orbit coupling, the gap in r²SCAN+rVV10 of a compound of Pb, Bi or Po can be far wider than the real one, as it is in PbTe and Bi₂Te₃.", "With spin–orbit coupling a gap in r²SCAN+rVV10 is usually too narrow, unless the bands are inverted, so it needn't be nearer the real one than the gap without."], "values": {"mean_charges_e": {"Bi": 1.14, "Sb": 1.01, "Se": -0.69}, "charges_of_unlike_sites_e": {"Sb1": 1.05, "Sb2": 1.01, "Sb3": 0.97, "Se1": -0.63, "Se2": -0.65, "Se3": -0.7, "Se4": -0.75, "Se5": -0.7, "Se6": -0.73}, "mean_basin_volumes_Å3": {"Bi": 24.2, "Sb": 23.8, "Se": 31.4}}, "structure": {"cell": {"a": 11.912, "b": 4.034, "c": 12.282, "beta": 105.68}, "sites": [["Bi", "2e", 0.1757, 0.25, 0.4963], ["Sb", "2e", 0.3521, 0.25, 0.9323], ["Sb", "2e", 0.5865, 0.25, 0.6448], ["Sb", "2e", 0.9426, 0.25, 0.1678], ["Se", "2e", 0.1313, 0.25, 0.9836], ["Se", "2e", 0.2521, 0.25, 0.2946], ["Se", "2e", 0.5859, 0.25, 0.9066], ["Se", "2e", 0.6128, 0.25, 0.4397], ["Se", "2e", 0.7589, 0.25, 0.2428], ["Se", "2e", 0.975, 0.25, 0.6204]], "relaxed_in": "r²SCAN+rVV10", "starting_structure": "a calculated one from the Alexandria database"}, "ground_state": {"method": "r²SCAN+rVV10", "program": "our DFT code", "energy_above_hull_meV_per_atom": 23, "magnetic_order": "none"}, "run_times": {"this_property": ["Our DFT code, r²SCAN+rVV10 single point with Bader charges (20 atoms, 72 k-points): 29 s on 16 vCPUs (AMD EPYC)."]}}